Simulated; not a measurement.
{"formula": "Na3Bi2UTe6", "space_group": "C2/m", "property": "refractive index and optical absorption", "method": {"name": "r²SCAN+rVV10 by independent particles, moved to HSE06's gap, without excitons, local fields, phonons or spin–orbit coupling", "program": "dft", "known_error": "In our test on PbTe, whose gap spin–orbit coupling nearly closes, this method falsely made it a solar cell of 28% efficiency."}, "notes": ["Spin–orbit coupling, which is left out, splits a partly filled f shell, and may change the gap and this spectrum markedly.", "The onsets share the error of HSE06's gap. We have no test on such magnets, and in our tests on four magnetic dioxides of actinides HSE06 missed the measured gap by 0.3 eV on average.", "The remaining notes are on the crystal's structure and ground state.", "A partly filled 5f shell has several states in r²SCAN, and a calculation can end in one that is up to 0.1 eV per atom above the lowest, with another gap and another ranking of the magnetic orders.", "The ground state's moments on uranium are the spins alone, without the orbital moments that spin–orbit coupling brings. The real moments on uranium, and their order, may be quite different, or they may vanish.", "The ground state's band edges weren't searched for again with spin–orbit coupling, so its gap with that may be too wide. The ground state's two gaps alone don't show whether spin–orbit coupling has inverted the bands.", "With moments on an open 5f shell, the gap in r²SCAN+rVV10 was typically one to two thirds of HSE06's in our tests, both without spin–orbit coupling, which may narrow them.", "With spin–orbit coupling a gap in r²SCAN+rVV10 is usually too narrow, unless the bands are inverted, so it needn't be nearer the real one than the gap without.", "r²SCAN+rVV10 can choose the wrong magnetic order, or give one to a crystal that really has none."], "caution": "Some of these results are doubtful; see the notes after them.", "structure": {"cell": {"a": 7.788, "b": 13.492, "c": 7.884, "beta": 109.2}, "sites": [["Na", "2a", 0, 0, 0], ["Na", "4g", 0, 0.3306, 0], ["Bi", "4h", 0, 0.1665, 0.5], ["U", "2d", 0, 0.5, 0.5], ["Te", "4i", 0.2442, 0, 0.7426], ["Te", "8j", 0.2483, 0.3316, 0.7404]], "relaxed_in": "r²SCAN+rVV10", "starting_structure": "a calculated one from the Alexandria database"}, "values": {"refractive_index_at_long_wavelengths": 3.04, "electronic_permittivity": 9.25, "refractive_index_at_589_nm": 3.36, "refractive_index_at_589_nm_by_polarisation": {"perpendicular to the ab plane": 3.13, "at 24° from b": 3.46, "at 24° from a": 3.49}, "birefringence_at_long_wavelengths": 0.295, "birefringence_at_589_nm": 0.352, "abbe_number": null, "onset_of_direct_absorption_at_1_per_μm_eV": 1.74, "onset_above_band_gap_eV": 0.13, "onset_of_direct_absorption_at_10_per_μm_eV": 3.22, "direct_absorption_at_589_nm_per_μm": 6.6, "efficiency_of_an_ideal_solar_cell_0.5_μm_thick_by_direct_absorption_percent": 26.0}, "ground_state": {"method": "r²SCAN+rVV10", "program": "dft", "energy_above_hull_meV_per_atom": 8, "magnetic_order": "antiferromagnetic"}, "notes_on_the_results": {"notes": ["Spin–orbit coupling takes much of r²SCAN+rVV10's gap, so this spectrum, which lacks it, may be far from the real one.", "Every transition is moved up by 0.91 eV, which makes the least direct gap 1.66 eV, as in HSE06. The band gap in HSE06 is 1.61 eV, and without phonons nothing is absorbed between the two.", "The transition across r²SCAN+rVV10's least direct gap is forbidden or nearly so: its Kane energy 2|p|²/m is under 0.01 eV. The first transition at that point whose mean Kane energy is 1 eV or more lies 1.64 eV higher.", "The polarisations' onsets lie close together: their spread, from where one reaches 1 per μm to where all do, is 0.07 eV.", "Up to 9 eV, the mean ε₂, smoothed by 0.1 eV, has peaks of 2.4 at 2.0 eV, 1.5 at 2.8 eV, 23 at 3.9 eV and 7.1 at 6.8 eV.", "Light of 589 nm lies above the direct gap, so the index there is the real part of a complex one, which we haven't tested and which can change fast with the wavelength. The mean index rises by 0.0816 from 656 to 486 nm, for an Abbe number of 28.9, which doesn't count, since the crystal absorbs at or near those wavelengths.", "Sunlight (AM1.5G) offers 25.1 mA/cm² above the band gap of 1.61 eV, of which a film 500 nm thick on a mirror, with no reflection at its front, absorbs 21.6 by direct transitions. With only the radiative loss of a perfect absorber with that gap, a film's efficiency would be 26.0%. That is as uncertain as the absorption near the edge.", "The shift exceeds the gap that it corrects, so the strength of the absorption near the edge is uncertain. Where that absorption is strong, the index is uncertain too, even at long wavelengths. In a magnet one shift for all transitions is crude, and those within an ion's own shell, which colour many such crystals, are missing. With Bi and uranium, spin–orbit coupling could lower the edge by anything from almost nothing to about 1.2 eV, and no value from this spectrum is corrected for that. If p, d or f levels of Bi, uranium and Te form a band edge, spin–orbit coupling mixes them, which can brighten a weak or forbidden transition, though not one that parity forbids. r²SCAN+rVV10 misplaces the f levels of uranium, so the transitions from or to them are unreliable."]}, "run_times": {"this_property": ["HSE06 single point with band energies, 2 runs (24 atoms, 12 k-points, bands at 10 k-points, spin-polarised): 2.4 to 2.7 h each on 32 vCPUs (Intel Xeon).", "PBEsol+U single point, 2 runs (24 atoms, 4 k-points, spin-polarised): 89 s to 2.8 min each on 4 vCPUs (Intel Xeon).", "PBEsol+U search for the lowest filling of the orbitals (24 atoms, 4 k-points, spin-polarised, light settings): 3.0 min on 4 vCPUs (Intel Xeon).", "r²SCAN+rVV10 single point with independent-particle optics, with its SCF unconverged, 4 runs (24 atoms, 64 k-points, spin-polarised): from 9.7 min (1 k-point for the optics, 63 empty bands) to 40 min (159 empty bands) on 16 vCPUs (Intel Xeon), summing to 86 min.", "r²SCAN+rVV10 single point with independent-particle optics, 2 runs (24 atoms, 64 k-points, spin-polarised): 29 min (1 k-point for the optics, 63 empty bands) and 2.8 h (159 empty bands, k·p interpolation between the k-points) on 32 vCPUs (Intel Xeon).", "Together these used 290 vCPU-hours."]}}